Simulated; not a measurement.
{"series": "Interstitial H at the 90° Shockley partial (single period) in diamond-cubic elements", "what_changes": "the host", "about": "These values are gathered from the members' own records, and the series may have further members that aren't given here. A pair of members is compared in the methods that have both. The methods disagree on it if two put it in opposite orders, each by more than any stated margin, and it's otherwise too close to tell if one is within that margin. Signs are counted likewise. A percentage is null where the mean size is within the margin. Agreement between methods doesn't show that they're right.", "quantities": [{"quantity": "the binding energy at the best place found, with the Fermi level at mid-gap unless a note says otherwise, in eV (positive for attraction)", "methods_and_checks": ["Plane-wave PAW DFT, on periodic arrays of dislocations 1 to 4 nm apart. r²SCAN relaxed the structures, and the other methods are single points. This kind of calculation missed its small check against measurements. In Si, r²SCAN binds neutral O 44% and neutral B 90% more strongly than measured, and neutral Au 53% more weakly, though measurements average over sites. A weaker check of sites, mostly against images of nitride alloys, passed with 9 of 10: in eight cases in GaN, AlN and diamond (four from one experiment) r²SCAN puts the solute on the observed side of the core, as its size alone would, and in GaN it picks the dislocation that gathers more Al, but not the one that gathers more Mg. Binding energies in other hosts, and the charge levels, are unchecked."], "members": [{"member": "Si", "note": "Its charge is 0 at the core and +1 in the perfect crystal. Its record lists doubts.", "r²SCAN": 0.71, "HSE06": 0.62, "dielectric-dependent r²SCAN hybrid": 0.71}, {"member": "Ge", "note": "Its charge is −1 at the core and +1 in the perfect crystal. Its record lists doubts.", "r²SCAN": 0.96, "HSE06": 1.0, "dielectric-dependent r²SCAN hybrid": 0.97}], "agreement": {"margin": 0.03, "all methods": {"on_each_member's_sign": {"agree": 2, "disagree": 0}, "on_each_pair's_order": {"agree": 1, "disagree": 0}}, "HSE06 against r²SCAN": {"on_each_member's_sign": {"agree": 2, "disagree": 0}, "on_each_pair's_order": {"agree": 1, "disagree": 0}, "mean_difference": -0.025, "mean_absolute_difference_as_percent_of_the_mean_size": 7.8, "mean_absolute_difference_in_changes_between_members_as_percent_of_their_mean_size": 52.0}, "dielectric-dependent r²SCAN hybrid against r²SCAN": {"on_each_member's_sign": {"agree": 2, "disagree": 0}, "on_each_pair's_order": {"agree": 1, "disagree": 0}, "mean_difference": 0.005, "mean_absolute_difference_as_percent_of_the_mean_size": 0.6, "mean_absolute_difference_in_changes_between_members_as_percent_of_their_mean_size": 4.0}}}]}